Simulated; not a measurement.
{"formula": "TiVCAs", "space_group": "P-3m1", "property": "plasma frequency and Fermi velocity", "method": {"name": "r²SCAN", "program": "The DFT code and BoltzTraP2 26.3.1", "known_error": "In our tests on 28 metals, its plasma frequencies missed the measured ones by 13% in the median and were mostly too high, most of all in the magnets Fe and FeSn, at 1.7 and 2.6 times the measured."}, "notes": ["BoltzTraP2 interpolated the bands from 1554 irreducible k-points. The sums over the Fermi surface are at 300 K, without spin–orbit coupling. The plasma frequency is Drude's, unscreened. All electrons are taken to have one mean free path λ, which isn't calculated. Correlations that make electrons heavier are left out."], "structure": {"cell": {"a": 3.155, "c": 11.569}, "sites": [["Ti", "2d", "1/3", "2/3", 0.0987], ["V", "2d", "1/3", "2/3", 0.4116], ["C", "1a", 0, 0, 0], ["C", "1b", 0, 0, 0.5], ["As", "2d", "1/3", "2/3", 0.7388]], "relaxed_in": "r²SCAN", "starting_structure": "a calculated one from the Open Quantum Materials Database"}, "values": {"plasma_frequency_eV": 2.82, "rms_fermi_velocity_1e5_m_per_s": 3.88, "resistivity_times_mean_free_path_1e-16_ohm_m2": 25.1, "lowest_plasma_frequency_eV": 2.77, "highest_plasma_frequency_eV": 2.93, "resistivity_times_mean_free_path_along_best_axis_1e-16_ohm_m2": 25.1, "resistivity_times_mean_free_path_along_worst_axis_1e-16_ohm_m2": 25.1}, "ground_state": {"method": "r²SCAN", "program": "dft", "energy_above_hull_meV_per_atom": 0, "magnetic_order": "none"}, "notes_on_the_results": {"notes": ["The plasma frequency is 2.77 eV in the ab plane and 2.93 along c, with a root mean square of 2.82. On their own k-mesh, these sums have 0.25 states per eV and atom at the Fermi level."]}, "run_times": {"this_property": ["r²SCAN single point with band energies (8 atoms, 588 k-points, bands at 100 k-points): 14 s on 4 vCPUs (AMD EPYC).", "r²SCAN single point with band energies, 6 runs (8 atoms, 588 k-points): from 7 s (bands at 216 k-points) to 17 s (bands at 1,554 k-points) on 16 vCPUs (AMD EPYC), summing to 61 s.", "BoltzTraP2, band interpolation and Boltzmann transport, 4 runs (8 atoms, 6 bands): from 3 s (100 irreducible k-points) to 16 s (1,554 irreducible k-points) on 4 vCPUs (AMD EPYC), summing to 27 s.", "Together these used 19 vCPU-minutes."]}}